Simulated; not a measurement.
{"formula": "Nb6Mo3Ru", "space_group": "P2_1/m", "property": "relaxed structure and formation energy", "method": {"name": "r²SCAN", "program": "dft", "known_error": "On alloys and other crystals with few anions or none in our tests, it missed measured formation enthalpies by 0.05 eV per atom and volumes by 1.5% on average. Its competing phases and elements may have used any of our builds. Put on one zero, their energies agreed within 0.13 meV per atom in nine of ten, but about one magnetic run in fifty ended in another state."}, "notes": ["A learned potential took the relaxation's first steps, and DFT finished it. No distortion of lower symmetry was looked for, except any that an order of spins or orbitals brings, so the crystal may be unstable against one.", "The hull is built from a list of measured and predicted phases of these elements, in the same method. Most of those were relaxed by a learned potential and then loosely by DFT, which in a few left the potential's cell as it was.", "In our tests the cohesive energies of 22 transition metals missed by 0.4 eV per atom on average, and a compound carries its elements' errors in proportion.", "The states at the Fermi level are averaged over about 0.1 eV.", "A label such as Nb1 counts that element's sites, in the structure's order.", "The formation energy is relative to bcc Nb, bcc Mo and hcp Ru.", "Our list of phases has no other structure of this formula, so none was compared."], "values": {"formation_energy_eV_per_atom": -0.175, "energy_above_hull_meV_per_atom": 7, "cohesive_energy_eV_per_atom": 6.35, "band_gap_eV": 0.0, "states_at_fermi_level_per_eV_per_atom": 0.58, "unenhanced_sommerfeld_coefficient_mJ_per_K2_per_mol_of_atoms": 1.37, "density_g_per_cm3": 9.39, "volume_Å3_per_atom": 16.73, "magnetic_order": "none", "dimensions_of_bonding": 3, "is_polar": false, "nearest_neighbours_Å": {"Nb–Ru": 2.74, "Nb–Mo": 2.75, "Nb–Nb": 2.79}, "neighbours": {"Nb1": "7 Mo at 2.77 to 2.81 Å and 7 Nb (1 at 2.83 and 6 at 3.19 to 3.24 Å)", "Nb2 and Nb5": "3 Ru at 2.74 to 2.79 Å, 4 Mo at 2.75 to 2.83 Å and 7 Nb (1 at 2.79 to 2.80 and 6 at 3.17 to 3.23 Å)", "Nb3": "8 Nb at 2.79 to 2.84 Å, 4 Mo (2 at 3.22 and 2 at 3.23 Å) and 2 Ru at 3.22 Å", "Nb4": "4 Mo (1 at 2.75, 2 at 2.78 and 1 at 2.81 Å), 1 Ru at 2.78 Å and 9 Nb (3 at 2.80 to 2.84 and 6 at 3.22 to 3.28 Å)", "Nb6": "5 Mo at 2.75 to 2.83 Å, 8 Nb (2 at 2.81 and 6 at 3.18 to 3.27 Å) and 1 Ru at 2.81 Å", "Mo1": "8 Nb at 2.75 to 2.81 Å, 1 Ru at 3.21 Å and 5 Mo (2 at 3.22, 2 at 3.23 and 1 at 3.25 Å)", "Mo2": "11 Nb (8 at 2.78 to 2.83 and 3 at 3.22 to 3.23 Å) and 3 Mo (2 at 3.23 and 1 at 3.25 Å)", "Mo3": "9 Nb (8 at 2.75 to 2.83 and 1 at 3.22 Å), 1 Ru at 3.21 Å and 4 Mo (2 at 3.22 and 2 at 3.23 Å)", "Ru": "10 Nb (8 at 2.74 to 2.81 and 2 at 3.22 Å), 2 Ru at 3.19 Å and 2 Mo at 3.21 Å"}, "lowest_mixture_of_other_formulas": [{"formula": "Nb6Mo5Ru", "space_group": "Immm", "share_of_atoms": 0.6, "formation_energy_eV_per_atom": -0.19, "structure_is_from": "Alexandria"}, {"formula": "Nb6MoRu", "space_group": "I4/mmm", "share_of_atoms": 0.4, "formation_energy_eV_per_atom": -0.17, "structure_is_from": "Alexandria"}], "energy_above_that_mixture_meV_per_atom": 7}, "structure": {"cell": {"a": 7.898, "b": 4.558, "c": 9.664, "beta": 105.91}, "sites": [["Nb", "2e", 0.0461, 0.25, 0.3985], ["Nb", "2e", 0.252, 0.25, 0.9971], ["Nb", "2e", 0.3505, 0.25, 0.2971], ["Nb", "2e", 0.4469, 0.25, 0.6025], ["Nb", "2e", 0.6512, 0.25, 0.1966], ["Nb", "2e", 0.8541, 0.25, 0.8047], ["Mo", "2e", 0.1519, 0.25, 0.7012], ["Mo", "2e", 0.7483, 0.25, 0.5006], ["Mo", "2e", 0.949, 0.25, 0.1001], ["Ru", "2e", 0.5495, 0.25, 0.9021]], "relaxed_in": "r²SCAN", "before_relaxation": {"source": "a calculated one from the Alexandria database", "space_group": "P2_1/m", "cell": {"a": 7.942, "b": 4.577, "c": 9.712, "beta": 105.84}, "sites": [["Nb", "2e", 0.0459, 0.25, 0.3988], ["Nb", "2e", 0.2518, 0.25, 0.9971], ["Nb", "2e", 0.3503, 0.25, 0.2975], ["Nb", "2e", 0.4467, 0.25, 0.6022], ["Nb", "2e", 0.6518, 0.25, 0.197], ["Nb", "2e", 0.8544, 0.25, 0.8041], ["Mo", "2e", 0.1516, 0.25, 0.7014], ["Mo", "2e", 0.748, 0.25, 0.5004], ["Mo", "2e", 0.9497, 0.25, 0.1001], ["Ru", "2e", 0.5498, 0.25, 0.9019]]}}, "notes_on_the_results": {"notes": ["The relaxed crystal is itself among the listed phases, one from Alexandria.", "No lower state came from starting with parallel spins."]}, "run_times": {"relaxation_and_ground_state": ["The learned potential PET-MAD, first guess at the structure, which DFT may not use (20 atoms): 15 s on 4 vCPUs (AMD EPYC).", "r²SCAN single point (20 atoms, 32 k-points, spin-polarised): 34 s on 4 vCPUs (Intel Xeon).", "r²SCAN single point, 4 runs (20 atoms): from 7 s (96 k-points, light settings) to 29 s (96 k-points, spin-polarised, light settings) on 16 vCPUs, summing to 68 s.", "r²SCAN relaxation, 2 runs (20 atoms): 25 s (120 k-points, 7 steps) and 27 s (270 k-points, 5 steps) on 16 vCPUs (AMD EPYC).", "r²SCAN single point with band energies (20 atoms, 140 k-points, bands at 200 k-points): 30 s on 16 vCPUs (Intel Xeon).", "Together these used 43 vCPU-minutes."]}}